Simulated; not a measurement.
{"formula": "Y12Co6Ni", "space_group": "Im-3", "property": "plasma frequency and Fermi velocity", "method": {"name": "r²SCAN", "program": "The DFT code and BoltzTraP2 26.3.1", "known_error": "In our tests on 28 metals, its plasma frequencies missed the measured ones by 13% in the median and were mostly too high, most of all in the magnets Fe and FeSn, at 1.7 and 2.6 times the measured."}, "notes": ["BoltzTraP2 interpolated the bands from 213 irreducible k-points. The sums over the Fermi surface are at 300 K, without spin–orbit coupling. The plasma frequency is Drude's, unscreened. All electrons are taken to have one mean free path λ, which isn't calculated. Correlations that make electrons heavier are left out.", "These are the figures of the magnetic order that is given, and can change much with that order.", "The remaining notes are on the crystal's structure and ground state.", "r²SCAN puts the magnetic metals Cr, Fe and Co too low in energy beside many of their compounds, so one that has been made can seem unstable, most of all where that element is among its competing phases.", "r²SCAN can give a metal moments that are too large, or that the real one lacks, and can choose the wrong order."], "structure": {"cell": {"a": 9.629}, "sites": [["Y", "24g", 0, 0.1903, 0.2984], ["Co", "12e", 0.1124, 0, 0.5], ["Ni", "2a", 0, 0, 0]], "relaxed_in": "r²SCAN", "starting_structure": "a calculated one from the Alexandria database"}, "values": {"plasma_frequency_eV": 1.57, "rms_fermi_velocity_1e5_m_per_s": 1.7, "resistivity_times_mean_free_path_1e-16_ohm_m2": 38.9, "spin_polarisation_of_current_percent": -4}, "ground_state": {"method": "r²SCAN", "program": "dft", "energy_above_hull_meV_per_atom": 94, "magnetic_order": "ferrimagnetic"}, "notes_on_the_results": {"notes": ["The mean plasma frequency is 1.09 eV for the majority spin and 1.13 eV for the minority spin, which add in squares. In these sums the two spins have 0.61 and 0.16 states per eV and atom, with root-mean-square velocities of 1.33 and 2.70 × 10⁵ m/s. With one relaxation time, the current's spin polarisation is 4%, in favour of the minority spin."]}, "run_times": {"this_property": ["r²SCAN single point with band energies, 7 runs (19 atoms, 6×6×6 k-mesh, spin-polarised): from 32 s (bands at 76 k-points) to 4.1 min (bands at 320 k-points) on 16 vCPUs, summing to 12 min.", "BoltzTraP2, band interpolation and Boltzmann transport, 4 runs (19 atoms): from 5 s (22 bands, 18 irreducible k-points) to 7 s (24 bands, 76 irreducible k-points) on 4 vCPUs (AMD EPYC), summing to 24 s.", "Together these used 3.1 vCPU-hours."]}}